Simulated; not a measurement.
{"formula": "Nd2CuO4", "space_group": "I4/mmm", "property": "infrared spectrum", "method": {"name": "r²SCAN, from the harmonic vibrations at Γ and the Born charges, with those charges from Berry phases, and with the electronic permittivity in HSE06", "program": "our DFT code", "known_error": "In our tests of r²SCAN on 200 measured infrared and Raman lines of 41 crystals, half of the frequencies were within 1.6% and nine in ten within 7%, soft ones worst, but no intensity was compared with a measurement; none of those tests used our PAW files with 4f in the core or was on a magnet."}, "notes": ["Only a few kinds of bond are examined in naming a mode's motion, so it may also stretch others.", "The magnetic order has less symmetry than the atoms, and the modes are averaged over its domains, so any splitting that it causes is left out.", "The lines are at their harmonic, transverse frequencies. Stability away from Γ wasn't calculated. Intensities are areas, averaged over directions and for a mole of the formula as it's written. A relative one has the largest as 100, and is null where symmetry forbids the line. Brackets give the direction of the field that is absorbed. Only the main shares of the kinetic energy are given.", "The remaining notes are on the crystal's structure and ground state.", "Nd is calculated as trivalent, with its 4f electrons held in the core, so their moment and levels are left out. Its PAW file is pslibrary's, regenerated with an added f projector that was set by agreement with VASP.", "r²SCAN can choose the wrong magnetic order, or give one to a crystal that really has none."], "caution": "The crystal's structure or ground state is in some doubt; see the notes after the results.", "values": {"infrared_active_lines": 7, "strongest_line_cm-1": null}, "structure": {"cell": {"a": 3.949, "c": 12.267}, "sites": [["Nd", "4e", 0, 0, 0.351], ["Cu", "2a", 0, 0, 0], ["O", "4c", 0, 0.5, 0], ["O", "4d", 0, 0.5, 0.25]], "relaxed_in": "r²SCAN", "starting_structure": "a measured one from the Crystallography Open Database"}, "ground_state": {"method": "r²SCAN", "program": "our DFT code", "energy_above_hull_meV_per_atom": 0, "magnetic_order_without_4f_moments": "antiferromagnetic"}, "notes_on_the_results": {"notes": ["In our tests HSE06's electronic permittivity was 5% below the measured one in MnO, and 7 to 25% below PBEsol+U's in four oxides. In r²SCAN the gap is only 0.26 eV, under the 0.3 eV that we ask of an infrared spectrum. So the spectrum's numbers are only as calculated, and none but the number of lines counts as a value.", "By symmetry, the optical modes are A1g + B1g + 2Eg, seen in Raman spectra alone; 3A2u + 4Eu, seen in infrared spectra alone; and B2u, seen in neither.", "The Born charges, as means over directions and each element's atoms, are 4.00 for Nd, 2.03 for Cu and −2.51 for O. A line's dipole needn't follow from the mean Born charges, since their principal values run from 0.52 to 2.79 for Cu and from −3.24 to −1.87 for O.", "The remaining notes are on the crystal's structure and ground state.", "Learned potentials relaxed some other structures of this formula and put them higher, and DFT didn't calculate them, so one may still be lower.", "Without a U, the gap in r²SCAN of a compound with moments on an open d shell can be several times too narrow."]}, "run_times": {"this_property": ["Our DFT code, r²SCAN finite-difference Γ-point phonons with their ground state (14 atoms, 128 k-points, spin-polarised): 8.8 min on 16 vCPUs (AMD EPYC).", "Our DFT code, r²SCAN single point with Berry-phase polarisation, 10 runs (14 atoms, 7×7×7 k-mesh, spin-polarised): 16 to 56 s each on 16 vCPUs (AMD EPYC), summing to 6.0 min.", "Our DFT code, HSE06 single point (14 atoms, 48 k-points, spin-polarised): 3.7 min on 16 vCPUs (AMD EPYC).", "Our DFT code, HSE06 DFPT permittivity and Born charges with their ground state (14 atoms, 48 k-points, spin-polarised): 15 min on 32 vCPUs (AMD EPYC).", "Together these used 13 vCPU-hours."]}}